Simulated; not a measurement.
{"formula": "BeCl2", "space_group": "Ibam", "property": "point defect", "of": {"defect": "interstitial Cu"}, "method": {"name": "r²SCAN+rVV10 supercell at one k-point, searched from several starting structures in PBEsol, corrected for its size, and set against HSE06's band edges", "program": "VASP 6.6.1, with our DFT code for the band edges and the permittivity, and pydefect 0.10.1 for the correction", "known_error": "Twenty-nine levels of Ti to Cu, nearly all in tetrahedral semiconductors, were 0.2 eV from measured ones on average, but both in gaps of over 3.5 eV were 0.8 too high; formation energies were 0.5 eV off for Schottky and Frenkel pairs, nearly all in halides, and a like calculation of neutral oxygen vacancies was 0.8 eV off."}, "notes": ["Charges from +3 to −3 were calculated, in a supercell of 48 atoms whose images lie 10.4 Å apart. There, at one mean-value k-point, away from Γ, VASP relaxed 20 defect structures with PBEsol, and then, with r²SCAN+rVV10, the best at each charge that the defect held. A relaxation stops, often at its first step in the second functional, once it is predicted to gain under 4 meV more in the first or 8 meV in the second, and that gain is counted. One that runs out of steps may have up to 50 meV left. The size correction (after Kumagai and Oba) uses a static permittivity of 3.0 to 4.8 by axis.", "Each charge's spin was chosen at a k-point that splits degenerate levels, and in PBEsol unless another came close there, so a higher one may be the true one. Only its likeliest places were calculated, so a lower one may have been missed. Only the nearest neighbours are listed, so longer bonds may be left out.", "The remaining notes are on the crystal's structure and ground state.", "A real form can lie above another if it is made at high pressure or temperature. DFT can also misrank two forms, as r²SCAN puts rutile above anatase, and hcp Co above bcc.", "The gap of a halide in r²SCAN+rVV10 is typically 25 to 35% too narrow, by our tests."], "caution": "Some of these results are doubtful; see the notes after them.", "structure": {"cell": {"a": 5.155, "b": 9.693, "c": 5.204}, "sites": [["Be", "4a", 0, 0, 0.25], ["Cl", "8j", 0.2129, 0.1135, 0]], "relaxed_in": "r²SCAN+rVV10", "starting_structure": "a measured one from the Crystallography Open Database"}, "values": {"stable_charges": null, "transition_levels": null, "formation_energy_with_fermi_level_at_valence_band_top_eV": null, "formation_energy_with_fermi_level_in_mid_gap_eV": null}, "ground_state": {"method": "r²SCAN+rVV10", "program": "our DFT code", "energy_above_hull_meV_per_atom": 16, "magnetic_order": "none"}, "notes_on_the_results": {"notes": ["The band edges are HSE06's, by our DFT code, 7.9 eV apart. Aligned by the mean electrostatic potential, HSE06's valence-band top lies 0.63 eV below r²SCAN+rVV10's, and its conduction-band bottom 0.21 eV above r²SCAN+rVV10's, whose gap is 7.01 eV with the supercell's settings. Unless it is said below, a deep level stays put while those edges move, so its depth changes by that edge's shift.", "The defect's levels aren't settled, since at a charge of −2 and −3 the whole cell rearranged. Started from the same rearrangement, the perfect supercell gains nothing that matters in PBEsol, so the rearrangement is the defect's own, and reaches too far for this cell.", "The study goes on without counting those runs of the defect, so none of the numbers below is settled. That leaves no calculated state at a charge of −2 and −3, though one there may be stable. It may lie far lower, so any formation energy below may be far too high, and any charge beyond those that were calculated is a guess. As the Fermi level rises through the gap, the defect's charge goes from +2 to +1, then −1. (+2/+1) lies 0.20 eV above the valence-band top and 7.65 eV below the conduction-band bottom. (+1/−1) lies 5.20 eV above the valence-band top and 2.66 eV below the conduction-band bottom. It takes more than one electron at once (negative U), and there the charge 0 lies 0.27 eV higher.", "At a charge of +1, it has 4 Cl at 2.33 Å and 2 Be at 2.73 Å. At a charge of +2, with one unpaired electron and 59% of the atoms' spin on one Cu, it has 5 Cl at 2.26 to 2.68 Å, and one Cl atom has moved 0.7 Å towards it. At a charge of −1, it has 2 Be at 2.16 Å and 1 Cl at 2.24 Å, and 2 Be atoms have moved 0.9 Å towards it.", "Formation energy, not settled: 2.44 eV with the Fermi level in mid-gap (−1.68 eV at the valence-band top and 1.06 eV at the conduction-band bottom), under the conditions of growth that favour the defect most, with a chemical potential, counted from the element at 0 K, of 0.00 eV for Cu, in equilibrium with elemental Cu. Where the energy is below zero, the defect would form until it had moved the Fermi level.", "At a charge of −1 the defect can capture a hole from the valence-band top, which frees 4.92 eV. Its luminescence isn't settled, since its levels aren't, so these numbers are only for information. The atoms then move, by 9.4 amu^½ Å in mass-weighted distance, and give 1.52 eV to phonons, so the emission peaks at 3.41 eV. Of that relaxation, 0.20 eV is the correction for the cell's size, mostly for the ions' polarisation beyond it. The motion and its forces are only those within the cell. By the forces that set off that motion, the phonons' mean energy is 44 meV, and so the Huang–Rhys factor is 34. That makes the band 0.61 eV wide at half its height in the cold, and 0.73 eV at 300 K. The two states' parabolas cross 1.9 eV up, which is the classical barrier to capture without light. Any error in HSE06's gap passes into these energies. This capture is at the level (0/−1), 4.92 eV above the valence-band top and 2.93 eV below the conduction-band bottom. That isn't among the levels above, since the state at a charge of 0 misses being stable by 0.27 eV where it comes nearest. In that state, with one unpaired electron and 43% of the atoms' spin on one Cu, it has 4 Cl at 2.38 to 2.83 Å and 2 Be at 2.44 to 2.49 Å.", "At a charge of −1, −2 and −3 at least one starting structure didn't settle, or rearranged the whole cell, and is left out. Where Cu has a partly filled d or f shell, its levels are less sure, since r²SCAN misplaces such a shell. That near the valence-band top, and at so high a charge, (+2/+1) may not lie in the gap at all, given the error of the correction for the cell's size.", "These further numbers aren't settled. States at a charge of −2 and −3 aren't counted, since the whole cell rearranged. If they are counted, then by r²SCAN+rVV10's own states, at +3, +2, +1, 0, −1, −2 and −3, (−1/−2) lies 1.19 eV below the conduction-band bottom, and (−2/−3) lies 0.15 eV below the conduction-band bottom.", "The remaining notes are on the crystal's structure and ground state.", "The crystal lies 16 meV per atom above another structure of this formula, a measured one (COD 1526854) in space group I4_1/acd."]}, "run_times": {"this_property": ["Our DFT code, r²SCAN single point, 2 runs (6 atoms): 5 s (75 k-points) and 6 s (300 k-points) on 4 vCPUs (AMD EPYC).", "Our DFT code, r²SCAN single point with band energies, 2 runs (6 atoms, 75 k-points): 5 s (bands at 11 k-points) and 6 s (bands at 96 k-points) on 4 vCPUs (AMD EPYC).", "Our DFT code, HSE06 single point with band energies (6 atoms, 48 k-points, bands at 2 k-points): 14 s on 16 vCPUs (Intel Xeon).", "Our DFT code, r²SCAN single point with band energies (6 atoms, 128 k-points, bands at 4 k-points): 6 s on 4 vCPUs (Intel Xeon).", "Our DFT code, r²SCAN DFPT Γ-point phonons, permittivity and Born charges with their ground state (6 atoms, 75 k-points, further k-points of its own for the field's response): 11 s on 4 vCPUs (AMD EPYC).", "pydefect, finite-size charge corrections, 25 runs: 2 to 3 s each on 4 vCPUs (Intel Xeon), summing to 52 s.", "Its runs, timed or not, include those on the perfect crystal, and any on an element, but not those behind its hull of competing phases."]}}